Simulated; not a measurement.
{"formula": "GeAsP", "space_group": "P2_1", "property": "spin–orbit splittings at the band edges", "method": {"name": "r²SCAN with spin–orbit coupling", "program": "dft", "known_error": "In our tests on 11 semiconductors with no atom heavier than tellurium, r²SCAN's split-off energies were typically 5% under the measured ones (in Carrier and Wei, arXiv:cond-mat/0403409), while its gaps are usually too narrow, and its spin splittings have had only one test against measurement (Sakano et al., arXiv:1205.3005)."}, "notes": ["The bands, and so the gap, were made self-consistent with spin–orbit coupling, with no atom moved.", "Coordinates of k are in the reciprocal axes of the conventional cell."], "caution": "The crystal's structure or ground state is in some doubt; see the notes after the results.", "structure": {"cell": {"a": 5.103, "b": 5.104, "c": 5.177, "beta": 89.97}, "sites": [["Ge", "2a", 0.2452, 0, 0.0001], ["As", "2a", 0.4068, 0.6559, 0.2918], ["P", "2a", 0.0837, 0.3329, 0.2686]], "relaxed_in": "r²SCAN+rVV10", "starting_structure": "a calculated one from the Alexandria database"}, "values": {"r²SCAN_gap_without_the_coupling_eV": 1.12, "r²SCAN_gap_with_the_coupling_eV": 1.09, "valence_top_at": "near k = (0.29, 0, 0.03)", "conduction_bottom_at": "near k = (0.26, 0.26, 0)", "valence_spin_splitting_meV": 17, "conduction_spin_splitting_meV": 29}, "ground_state": {"method": "r²SCAN+rVV10", "program": "dft", "energy_above_hull_meV_per_atom": 23, "magnetic_order": "none"}, "notes_on_the_results": {"notes": ["Without the coupling, neither edge is a threefold level that lies clear of the other bands, so no split-off energy is given.", "Spins at the valence edge: the band's two branches lie 17 meV apart, with their spins roughly along [1 0 1]. The edge is a valley away from the k-points at which time reversal makes them meet, so it has no linear coefficient. Of such points the band comes nearest to the edge at the zone-boundary point k = (0.5, 0.5, 0.5), 212 meV lower, near which its branches part by 2αk, with α of 1.47 eV Å along [0 1 0] and next to nothing across it.", "Spins at the conduction edge: the band's two branches lie 29 meV apart. The edge is a valley away from the k-points at which time reversal makes them meet, so it has no linear coefficient.", "The remaining notes are on the crystal's structure and ground state.", "At its size, the gap in r²SCAN+rVV10 is typically 20 to 40% too narrow, by our tests, and can be under half the real one."]}, "run_times": {"this_property": ["r²SCAN single point, 2 runs (6 atoms): 9 s (90 k-points) and 12 s (250 k-points) on 4 vCPUs (AMD EPYC).", "r²SCAN single point with band energies, 3 runs (6 atoms, 90 k-points): from 10 s (bands at 54 k-points) to 15 s (bands at 135 k-points) on 4 vCPUs (AMD EPYC), summing to 39 s.", "r²SCAN+SOC single point with band energies (6 atoms, 90 k-points, with a search for the band edges over many further k-points): 20 s on 16 vCPUs (AMD EPYC).", "Together these used 9.3 vCPU-minutes."]}}